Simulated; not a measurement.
{"series": "Permittivity and gap: rutile TiO₂ with n times 1 Y for Ti and 1 Cl for O, in the lowest arrangement found, stress-free", "what_changes": "the share", "about": "These values are gathered from the members' own records, and the series may have further members that aren't given here. A pair of members is compared in the methods that have both. The methods disagree on it if two put it in opposite orders, each by more than any stated margin, and it's otherwise too close to tell if one is within that margin. Signs are counted likewise. A percentage is null where the mean size is within the margin. Agreement between methods doesn't show that they're right.", "quantities": [{"quantity": "1000 over the mean static permittivity", "methods_and_checks": [{"for": ["n = 0"], "about": "DFT in VASP at 0 K, in small ordered cells, from structures that the learned potential PET-MAD proposed. Each functional has its own relaxations. A ferroelectric cell's permittivity is that of one frozen domain. So a dopant or strain that makes it more polar can lower it here, and yet raise it at room temperature, by bringing the Curie point nearer. No such permittivity has a check against measurements. Of the checks against measurements that bear on such cells, r²SCAN+rVV10 passed 1 and missed 2, as the members' records say. Undoped rutile TiO₂ is much too soft here. Its permittivity in r²SCAN+rVV10 is about 270 along a and 440 along c, against a measured 90 and 167 at room temperature, and 115 and 251 at 4 K (Samara and Peercy). So it probably turns polar too readily with strain or dopants. In PBEsol even the stress-free crystal distorts, by its vibration at (½, ½, ¼), which the real one doesn't."}, {"for": ["n = 1 in 16 formula units, Ti₁₅YO₃₁Cl", "n = 1 in 8 formula units, Ti₇YO₁₅Cl", "n = 2 in 8 formula units, Ti₆Y₂O₁₄Cl₂"], "about": "DFT in VASP at 0 K, in small ordered cells, from structures that the learned potential PET-MAD proposed. Each functional has its own relaxations. A ferroelectric cell's permittivity is that of one frozen domain. So a dopant or strain that makes it more polar can lower it here, and yet raise it at room temperature, by bringing the Curie point nearer. No such permittivity has a check against measurements. Of the checks against measurements that bear on such cells, r²SCAN+rVV10 passed 1 and missed 3, as the members' records say. It missed the check of changes with doping and alloying. A doped cell is one arrangement in one shape of cell, either of which can decide the sign of a change. Undoped rutile TiO₂ is much too soft here. Its permittivity in r²SCAN+rVV10 is about 270 along a and 440 along c, against a measured 90 and 167 at room temperature, and 115 and 251 at 4 K (Samara and Peercy). So it probably turns polar too readily with strain or dopants. In PBEsol even the stress-free crystal distorts, by its vibration at (½, ½, ¼), which the real one doesn't."}], "members": [{"member": "n = 0", "note": "Its own record lists a doubt.", "PBEsol": 2.1}, {"member": "n = 1 in 16 formula units, Ti₁₅YO₃₁Cl", "note": "By formal charges, its ions' shifts give a polarisation in µC/cm² of 8.6 in r²SCAN+rVV10, 23.4 in PBEsol and 8.1 in the LDA. The rutile cell ends in another form in PBEsol than in r²SCAN+rVV10 and the LDA, so their values are for different structures, in which some distances differ by about 0.8 Å or more, even at one volume. Its own record lists a doubt.", "PBEsol": 6.3}, {"member": "n = 1 in 8 formula units, Ti₇YO₁₅Cl", "note": "By formal charges, its ions' shifts give a polarisation in µC/cm² of 18.4 in r²SCAN+rVV10, 18.8 in PBEsol and 18.2 in the LDA. Its own record lists a doubt.", "PBEsol": 13.1}, {"member": "n = 2 in 8 formula units, Ti₆Y₂O₁₄Cl₂", "note": "As the cell repeats, its added Y atoms form endless sheets of sites under 4.7 Å apart.", "PBEsol": 15.5}], "agreement": {"margin": 0.4, "all methods": {"on_each_member's_sign": {"agree": 4, "disagree": 0}, "on_each_pair's_order": {"agree": 5, "disagree": 1}}}}, {"quantity": "the permittivity between fields of ±1 MV/cm along the most polarisable axis", "methods_and_checks": [{"for": ["n = 0"], "about": "DFT in VASP at 0 K, in small ordered cells, from structures that the learned potential PET-MAD proposed. Each functional has its own relaxations. Of the checks against measurements that bear on such cells, r²SCAN+rVV10 passed none and missed 1, as the members' records say."}, {"for": ["n = 1 in 16 formula units, Ti₁₅YO₃₁Cl", "n = 1 in 8 formula units, Ti₇YO₁₅Cl", "n = 2 in 8 formula units, Ti₆Y₂O₁₄Cl₂"], "about": "DFT in VASP at 0 K, in small ordered cells, from structures that the learned potential PET-MAD proposed. Each functional has its own relaxations. Of the checks against measurements that bear on such cells, r²SCAN+rVV10 passed none and missed 1, as the members' records say. A doped cell is one arrangement in one shape of cell, either of which can decide the sign of a change."}], "members": [{"member": "n = 0", "note": "Its own record lists a doubt.", "PBEsol": 415.0}, {"member": "n = 1 in 16 formula units, Ti₁₅YO₃₁Cl", "note": "The rutile cell ends in another form in PBEsol than in r²SCAN+rVV10 and the LDA, so their values are for different structures, in which some distances differ by about 0.8 Å or more, even at one volume. Its own record lists a doubt.", "PBEsol": 117.0}, {"member": "n = 1 in 8 formula units, Ti₇YO₁₅Cl", "note": "Its own record lists a doubt.", "PBEsol": 98.3}, {"member": "n = 2 in 8 formula units, Ti₆Y₂O₁₄Cl₂", "note": "As the cell repeats, its added Y atoms form endless sheets of sites under 4.7 Å apart.", "PBEsol": 73.1}], "agreement": {"margin": 8.2, "all methods": {"on_each_member's_sign": {"agree": 4, "disagree": 0}, "on_each_pair's_order": {"agree": 6, "disagree": 0}}}}, {"quantity": "the gap, in eV", "methods_and_checks": [{"for": ["n = 0"], "about": "DFT in VASP at 0 K, in small ordered cells, from structures that the learned potential PET-MAD proposed. Each functional has its own relaxations, but for the hybrids and any G₀W₀, which are on the r²SCAN+rVV10 structures. Of the checks against measurements that bear on such cells, HSE06 passed 1 and missed none, as the members' records say."}, {"for": ["n = 1 in 16 formula units, Ti₁₅YO₃₁Cl", "n = 1 in 8 formula units, Ti₇YO₁₅Cl", "n = 2 in 8 formula units, Ti₆Y₂O₁₄Cl₂"], "about": "DFT in VASP at 0 K, in small ordered cells, from structures that the learned potential PET-MAD proposed. Each functional has its own relaxations, but for the hybrids and any G₀W₀, which are on the r²SCAN+rVV10 structures. Of the checks against measurements that bear on such cells, HSE06 passed 1 and missed none, as the members' records say. A doped cell is one arrangement in one shape of cell, either of which can decide the sign of a change."}], "members": [{"member": "n = 0", "note": "Its own record lists a doubt.", "PBEsol": 1.87, "HSE06": 3.4, "dielectric-dependent hybrid": 3.0, "G₀W₀": 3.56}, {"member": "n = 1 in 16 formula units, Ti₁₅YO₃₁Cl", "note": "The rutile cell ends in another form in PBEsol than in r²SCAN+rVV10 and the LDA, so their values are for different structures, in which some distances differ by about 0.8 Å or more, even at one volume. Its own record lists a doubt.", "PBEsol": 2.05, "HSE06": 3.47, "dielectric-dependent hybrid": 3.2}, {"member": "n = 1 in 8 formula units, Ti₇YO₁₅Cl", "note": "Its own record lists a doubt.", "PBEsol": 2.24, "HSE06": 3.76, "dielectric-dependent hybrid": 3.66}, {"member": "n = 2 in 8 formula units, Ti₆Y₂O₁₄Cl₂", "note": "As the cell repeats, its added Y atoms form endless sheets of sites under 4.7 Å apart.", "PBEsol": 2.08, "HSE06": 3.59, "dielectric-dependent hybrid": 3.55}], "agreement": {"margin": 0.02, "all methods": {"on_each_member's_sign": {"agree": 4, "disagree": 0}, "on_each_pair's_order": {"agree": 6, "disagree": 0}}}}]}